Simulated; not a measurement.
{"formula": "La3S4", "space_group": "I-43d", "property": "relaxed structure and ground state", "method": {"name": "vdW-DF-cx", "program": "VASP 6.6.1", "in_general": "The crystal is relaxed with density functional theory in VASP, a plane-wave PAW code, using vdW-DF-cx, a nonlocal van der Waals functional, with spin. DFT starts from a learned potential's guess (PET-MAD or PET-OMat) where that lies near the starting structure, and from the starting structure too where the guess goes far. A few collinear magnetic orders are tried wherever a moment survives, and the relaxation keeps the starting symmetry unless such an order lowers it. All this is at 0 K, for perfectly ordered crystals, without zero-point energy, spin–orbit coupling or a Hubbard U. VASP gives the energies, forces and stresses, and our own optimiser moves the atoms and the cell, with the stress corrected for the finite cutoff."}, "structure": {"cell": {"a": 8.637}, "sites": [["La", "12a", 0.375, 0, 0.25], ["S", "16c", 0.0762, 0.0762, 0.0762]], "relaxed_in": "vdW-DF-cx", "starting_structure": "a measured one from the Crystallography Open Database", "before_relaxation": {"space_group": "I-43d", "cell": {"a": 8.73}, "sites": [["La", "12a", 0.375, 0, 0.25], ["S", "16c", 0.075, 0.075, 0.075]]}}, "values": {"volume_Å3_per_atom": 23.01, "density_g_per_cm3": 5.62, "formation_energy_eV_per_atom": -2.309, "band_gap_eV": 0.0, "magnetic_order": "none"}, "measured": ["Measured at an unlisted temperature: a = 8.730 Å (Bulletin de la Societe Chimique de France, page 30, 1969; COD 1539565). The relaxed volume is 3.2% smaller. In the measured cell, the relaxed fractional coordinates put every atom within 0.02 Å of its measured place."], "notes_on_the_results": {"notes": ["Relaxed La₃S₄: space group I-43d, 14 atoms in the primitive cell, 23.01 Å³ per atom, 5.62 g/cm³", "Neighbours: La has 8 S (4 at 2.92 and 4 at 3.06 Å). S has 6 La (3 at 2.92 and 3 at 3.06 Å).", "Formation energy: −2.309 eV per atom, from double hcp La (space group P6_3/mmc) and orthorhombic S₈ (space group Fddd).", "Magnetism: no moments. No lower state came from starting with parallel spins.", "Band gap (vdW-DF-cx): none, so it is a metal. The density of states at the Fermi level, averaged over about 0.1 eV, is 0.93 per eV per atom."]}, "run_times": {"this_calculation": ["VASP, vdW-DF-cx single point, 4 runs (14 atoms): from 67 s (5×5×5 k-mesh, light settings) to 6.2 min (3×3×3 k-mesh, spin-polarised, light settings) on 16 vCPUs, summing to 12 min.", "The learned potential PET-OMat, finite-difference Hessian to precondition DFT's relaxation (14 atoms): 9 s on 4 vCPUs (AMD EPYC).", "VASP, vdW-DF-cx relaxation (14 atoms, 4×4×4 k-mesh, 4 steps): 4.0 min on 16 vCPUs (AMD EPYC).", "VASP, vdW-DF-cx single point with band energies (14 atoms, 6×6×6 k-mesh, bands at 32 k-points): 5.9 min on 16 vCPUs (Intel Xeon).", "Together these used 5.7 vCPU-hours."]}}